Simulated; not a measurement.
{"formula": "Y2PdSn3", "space_group": "Cm", "property": "optical response and colour of a metal", "method": {"name": "r²SCAN", "program": "dft", "known_error": "In our tests on 21 metals, its reflectance near 633 nm missed the measured one by 4 percentage points in the median, but by 19 to 28 in copper, TiN and AuAl₂, and in an earlier test by 38 in VN."}, "notes": ["The spectrum is that of independent particles, without local fields or spin–orbit coupling. The free electrons' damping isn't calculated, but taken as 0.1 eV. The transitions between bands are smeared by 0.1 eV, and their lifetimes, which would smooth peaks and dips, are left out.", "A reflectance is a flat surface's at normal incidence, and the colour is that of its mirror reflection in daylight. They and ε are means over polarisations. The film is free-standing and has that mean ε, and the sunlight is AM1.5G. The sphere is far smaller than the wavelength, and a value for a range is a mean over photon energy.", "The lowest plasmon is taken as the first energy at which ε₁ rises through zero with an ε₂ under 2, or under 5 if that zero is sharp. The strongest peak of energy loss can lie far higher. Over 8 eV ε₁ often grazes zero, so the plasmon can be many eV wide, and another zero could have counted. Its energy hasn't been tested against measurement."], "structure": {"cell": {"a": 11.289, "b": 4.576, "c": 7.243, "beta": 129.08}, "sites": [["Y", "2a", 0, 0, 0], ["Y", "2a", 0.1252, 0, 0.6137], ["Pd", "2a", 0.3903, 0, 0.5681], ["Sn", "2a", 0.4075, 0, 0.2077], ["Sn", "2a", 0.6807, 0, 0.951], ["Sn", "2a", 0.7427, 0, 0.4311]], "relaxed_in": "r²SCAN", "starting_structure": "a calculated one from the Alexandria database"}, "values": {"unscreened_plasma_energy_of_free_electrons_eV": 3.05, "least_unscreened_plasma_energy_over_polarisations_eV": 2.77, "polarisation_of_plasmon_and_onset": "in the direction in which the crystal conducts best", "lowest_plasmon_eV": 13.68, "interband_onset_eV": null, "reflectance_percent": {"450 nm": 53, "550 nm": 56, "633 nm": 54, "650 nm": 53}, "permittivity_at_633_nm": {"ε1": 1.5, "ε2": 23}, "interband_ε2": {"0.5 eV": 86, "0.75 eV": 53, "1 eV": 37, "1.25 eV": 30, "1.5 eV": 23, "2 eV": 23, "3 eV": 15, "5 eV": 8.2}, "colour_CIELAB": {"L*": 79, "a*": -2, "b*": 2, "C*": 3}, "sunlight_absorbed_by_an_opaque_piece_percent": 42, "daylight_through_a_10_nm_film_percent": 21, "width_of_hyperbolic_range_eV": 0.0, "absorption_of_a_small_sphere_in_water_um2_per_um3": {"400 to 700 nm": 14, "700 to 1350 nm": 5.5}, "mean_interband_ε2_from_800_to_2500_nm": 43}, "ground_state": {"method": "r²SCAN", "program": "dft", "energy_above_hull_meV_per_atom": 85, "magnetic_order": "none"}, "notes_on_the_results": {"notes": ["The free electrons' plasma energy is 3.05 eV (3.3 at 6° from c, 3.1 along b and 2.8 nearly perpendicular to the bc plane). The plasmon is given for light polarised in the direction in which the crystal conducts best. That polarisation's ε₁ first rises through zero at 1.55 eV, but with an ε₂ of 19 that is too damped to count as a plasmon. The lowest zero that is sharp, or has little loss, is the plasmon at 13.68 eV.", "Up to 8 eV, the mean ε₂ of the transitions between bands has a local peak of 87 at 0.5 eV. For light polarised in the direction in which the crystal conducts best, the ε₂ of the transitions between bands is already over 1 at 0.3 eV, the lowest energy that is looked at, so no onset is given. A clear window, in which it stays under 1 just above the plasmon, is looked for only where the plasmon lies under 5 eV.", "At 633 nm, by axis, ε is −2.2 + 32i nearly perpendicular to the bc plane, 1.6 + 19i along b and 5.1 + 19i at 5° from c. Depending on the polarisation, the reflectance runs from 49 to 62%, a contrast of 13 points.", "The absorption of a small sphere of it in water has no strong, clear peak between 0.5 and 5 eV, but rises to 65 μm² per μm³ by 5 eV. The sphere's plasmon needs ε₁ near −3.5 and a small ε₂.", "From 1.90 eV to 3.32 eV, ε₁ is negative for one polarisation and positive for another, and that is the widest of several such stretches. But to count as hyperbolic it has to be larger in size than ε₂ in both, and no such range is 0.05 eV wide. Within that stretch it comes nearest at 2.09 eV, where ε is −6.9 + 30i perpendicular to the bc plane and 4.3 + 19i along c."]}, "run_times": {"this_property": ["r²SCAN single point with independent-particle optics (6 atoms, 400 k-points, 98 bands, k·p interpolation between the k-points): 2.1 min on 4 vCPUs (AMD EPYC)."]}}